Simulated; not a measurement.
{"formula": "Na3DyCl6", "space_group": "P2_1/c", "property": "point defect", "of": {"defect": "interstitial H"}, "method": {"name": "DD-RSH-CAM supercell at one k-point, with the atoms held where r²SCAN+rVV10 left them after a search in PBEsol, and corrected for its size", "program": "VASP 6.6.1, with our DFT code for the band gap and the permittivities, and pydefect 0.10.1 for the correction", "known_error": "Hydrogen's levels were 0.13 eV from measured ones on average in eight semiconductors, though in wide gaps it came out deep where a shallow state is also seen."}, "notes": ["Charges from +1 to −1 were calculated, in a supercell of 60 atoms whose images lie 9.9 Å apart. There, at one mean-value k-point, away from Γ, VASP relaxed eleven defect structures with PBEsol, and then, with r²SCAN+rVV10, the best at each charge that the defect held. A relaxation stops, often at its first step in the second functional, once it is predicted to gain under 4 meV more in the first or 8 meV in the second, and that gain is counted. One that runs out of steps may have up to 50 meV left. The size correction (after Kumagai and Oba) uses a static permittivity taken as 7 to 40 by axis. In our DFT code's perturbation theory with r²SCAN a polar vibration is too near zero in frequency to fix the permittivity, and that vibration is taken as real and very soft.", "Only its likeliest places were calculated, so a lower one may have been missed. Only the nearest neighbours are listed, so longer bonds may be left out.", "The remaining notes are on the crystal's structure and ground state.", "Dy is calculated as trivalent, with its 4f electrons held in the core, so their moment and levels are left out. Its PAW file is pslibrary's, regenerated with an added f projector that was set by agreement with VASP.", "The gap in r²SCAN+rVV10 is usually too narrow, but the 4f levels that are left out, above all Pr's and Tb's, can really lie inside a wide gap, and make the real one narrower still."], "structure": {"cell": {"a": 6.7, "b": 7.226, "c": 11.932, "beta": 122.89}, "sites": [["Na", "2a", 0, 0, 0], ["Na", "4e", 0.2077, 0.0882, 0.7418], ["Dy", "2d", 0.5, 0, 0.5], ["Cl", "4e", 0.1114, 0.1802, 0.4313], ["Cl", "4e", 0.2518, 0.6917, 0.4205], ["Cl", "4e", 0.4052, 0.0625, 0.2576]], "relaxed_in": "r²SCAN+rVV10", "starting_structure": "a measured one from the Crystallography Open Database"}, "values": {"host_band_gap_eV": 8.88, "stable_charges": [1, -1], "transition_levels": [{"charges": "+1/-1", "above_valence_band_eV": 5.21, "below_conduction_band_eV": 3.67}]}, "ground_state": {"method": "r²SCAN+rVV10", "program": "our DFT code", "energy_above_hull_meV_per_atom": 7, "magnetic_order_without_4f_moments": "none"}, "notes_on_the_results": {"notes": ["VASP then ran DD-RSH-CAM on three of the defect's structures and on the perfect cell, with the atoms held. Those are the states that were stable in r²SCAN or might become so, and the hybrid hasn't tested any other charge. The valence-band top is the perfect cell's highest level, moved by r²SCAN's step from its k-point to the true top, and the gap of 8.9 eV is DD-RSH-CAM's by our DFT code. The 4f electrons of Dy are held in the core, so any band edge, level or trapping that they would bring is left out. DD-RSH-CAM's share of exact exchange falls from 100% at short range to 37% at long range, which is the inverse of the crystal's electronic permittivity, and is half way between at 0.4 Å.", "As the Fermi level rises through the gap, the defect's charge goes from +1 to −1. (+1/−1) lies 5.21 eV above the valence-band top and 3.67 eV below the conduction-band bottom. It takes more than one electron at once (negative U), and there the charge 0 lies 0.71 eV higher.", "Counting from the valence-band top, the study from r²SCAN+rVV10's energies, in HSE06's gap of 6.8 eV, has (+1/−1) at 3.78 eV. That puts (+1/−1) 2.99 eV below HSE06's conduction-band bottom.", "At a charge of +1, it has 2 Cl at 1.53 to 1.60 Å. At a charge of −1, it has 1 Dy at 2.07 Å and 2 Na at 2.15 to 2.38 Å."]}, "run_times": {"this_property": ["Our DFT code, r²SCAN DFPT permittivity and Born charges with their ground state (20 atoms, 24 k-points, 96-point k-mesh for the field's response in a reduced basis): 3.2 min on 16 vCPUs (AMD EPYC).", "Our DFT code, RPA@r²SCAN dielectric matrix at one q-point with its ground state (20 atoms, 2 k-points, 2,024 empty bands, 150 eV screening cutoff): 3.4 min on 16 vCPUs (Intel Xeon).", "Our DFT code, DD-RSH-CAM single point (20 atoms, 12 k-points): 52 s on 16 vCPUs (AMD EPYC).", "Our DFT code, DD-RSH-CAM's screened stand-in single point with band energies (20 atoms, 12 k-points, bands at 3 k-points): 2.6 min on 16 vCPUs (Intel Xeon).", "Our DFT code, r²SCAN single point (20 atoms, 24 k-points): 13 s on 4 vCPUs (Intel Xeon).", "Our DFT code, r²SCAN single point (20 atoms, 90 k-points): 13 s on 16 vCPUs (Intel Xeon).", "Our DFT code, r²SCAN single point with band energies, 2 runs (20 atoms, 24 k-points): 7 s (bands at 51 k-points) and 10 s (bands at 24 k-points) on 16 vCPUs.", "Our DFT code, r²SCAN single point with band energies (20 atoms, 40 k-points, bands at 4 k-points): 23 s on 4 vCPUs (Intel Xeon).", "Our DFT code, HSE06 single point with band energies (20 atoms, 12 k-points, bands at 3 k-points): 85 s on 16 vCPUs (Intel Xeon).", "Our DFT code, r²SCAN DFPT Γ-point phonons, permittivity and Born charges with their ground state (20 atoms, 24 k-points, 96-point k-mesh for the field's response in a reduced basis): 10 min on 16 vCPUs (Intel Xeon).", "pydefect, finite-size charge corrections, 13 runs: 2 to 4 s each on 4 vCPUs (AMD EPYC), summing to 37 s.", "Its runs, timed or not, include those on the perfect crystal, and the semilocal search for the defect's structures."]}}